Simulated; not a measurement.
{"step": "cyclo[C(O)CHCHCHCHCH]* → cyclo[CCHCHCHCHCH]* + O*", "face": "Rh(100)", "about": "Part of a network of reactions for the thermal atomic layer deposition of Rh on itself. The slab was cut from the crystal at rev-vdW-DF2's lattice (a = 3.811 Å), and is 7.6 Å thick, with its lowest 60% of atoms held. In rev-vdW-DF2 its surface energy is 14% above that of the lowest face that was tried, (111). In rev-vdW-DF2's tests of this slab with Cl, CO and an adatom, a finer k-mesh than the energies' moved an energy of adsorption by up to 0.01 eV (0.6%), a wider cell (where the site was the same) by 0.007 eV (0.4%), and more held layers by 0.02 eV (1.1%), where the percentages are of those energies' mean size.", "method": "Plane-wave PAW DFT in our DFT code. rev-vdW-DF2 made the structures and vibrations, from starts that learned potentials proposed, and r²SCAN+rVV10, optB88-vdW and RPBE are single points on those structures. optB88-vdW is close kin to rev-vdW-DF2, so their agreement shows little, and RPBE has no dispersion, so it binds large fragments too weakly. A star marks what is adsorbed. Each fragment is alone in its cell on a clean face, where a film that grows is crowded and rough. Energies are electronic, with no zero-point energy unless they say so. The slab is Rh80, with its lowest 48 atoms held, in a cell of 1.16 nm² by 22.5 Å, with a dipole correction. Its k-mesh is 2×2 shifted for structures and 3×3 for energies, which are extrapolated from a Gaussian smearing of 0.2 eV. Each energy had a search for lower electronic states. rev-vdW-DF2's also tested for a magnet, and the other methods have spin only where it found one. Wavenumbers are with the slab held still, so by the reduced mass the stretch of a bond to one of its atoms is too low, by up to about half where that atom is much the lighter. Reactants and products are each at their lowest found, and apart, from runs that aren't among those timed here. Atoms count as bonded within 1.22 times the sum of their covalent radii plus 0.1 Å, and hollows of different stacking aren't told apart.", "search": "The learned potential PET-MAD began 18 scans and 40 guesses with the bonds half made, and refined the lowest, which it also tried at 24 other places. Another learned potential climbed from 32 copies of the lowest tops. DFT tried 1 of the lowest paths, and a lower one may exist. Moves between sites and conformers are taken to be faster than the step. One calculator jumped between all these structures, which is the likely cause of any warning on its trajectory's energy.", "known_errors": ["Against 15 barriers of small molecules on Ru, Rh, Ir and NiAl, derived from measurements (three are those of functionals that match molecular beams, one of them RPBE), the mean absolute error was 0.41 eV (46% of the mean size) in rev-vdW-DF2, 0.50 (55%) in r²SCAN+rVV10, 0.35 (39%) in optB88-vdW and 0.16 (18%) in RPBE. On average rev-vdW-DF2 put the 7 from the gas 0.56 eV (77%) too low, the 5 splittings on the surface 0.29 eV (31%) too low and the 3 recombinations 0.28 eV (22%) too high. In rev-vdW-DF2, 29 differences between them of over 0.2 eV (0.87 on average) were 58% off, and 86% had the right sign. So rev-vdW-DF2 missed our pass mark (0.2 eV and 25%, with differences under 50% off and 85% right in sign). RPBE met it. Trends between faces are barely tested. No measured case had a halogen, a precursor or a large ligand, or was on Mo or a silicide.", "A random 162 steps were searched again on PET-MAD alone, about three times as hard and from another seed. In rev-vdW-DF2 its top was over 0.1 eV lower (about 14% of a typical barrier) in 24, and that much higher in 11. Only 10 of the lower ones were converged saddles that lead to the products, and those were at most 0.5 eV lower.", "As a test of the program alone, VASP made r²SCAN+rVV10 single points on the same structures for 1099 steps of smaller fragments without spin. Its barriers differed from our DFT code's by a mean 0.004 eV (0.6% of their mean size), and by at most 0.03."], "outcome": "The top is a saddle that was converged on DFT's forces, with a negative curvature along its mode. DFT relaxations from its two sides gave the structures before and after it. Those could stop at 0.05 eV/Å, so either may be a shelf and no true minimum.", "top_above_the_reactants_eV": {"rev-vdW-DF2": 1.56, "r²SCAN+rVV10": 1.74, "optB88-vdW": 1.55, "RPBE": 1.56, "range": "0.19 eV, 12% of their mean size (0.19 eV without RPBE)"}, "reaction_energy_eV": {"rev-vdW-DF2": 0.65, "r²SCAN+rVV10": 0.64, "optB88-vdW": 0.66, "RPBE": 0.66, "range": "0.02 eV, 3% of their mean size (0.02 eV without RPBE)", "signs": "agree"}, "rates": {"about": "By transition-state theory, at kT/h over the highest in free energy of the top and the two sides, with no tunnelling, diffusion or count of equivalent paths. Where two fragments meet, a constant is per site, and is to be multiplied by both coverages. The adsorbate's atoms vibrate harmonically on a rigid slab, with imaginary modes and those under 50 cm⁻¹ raised to that, which understates the entropy of what is loosely bound.", "°C": [200, 300, 400], "forward": {"rev-vdW-DF2_zero_point_change_to_the_top_eV": -0.07, "rev-vdW-DF2_prefactor_over_the_top_at_300_°C_per_s": "3.9e+12", "log10_rate_constant_per_s": {"rev-vdW-DF2": [-3.3, -0.4, 1.5], "r²SCAN+rVV10": [-5.2, -2.0, 0.2], "optB88-vdW": [-3.2, -0.4, 1.6], "RPBE": [-3.3, -0.5, 1.5], "range": [2.0, 1.6, 1.4], "range_without_RPBE": [2.0, 1.6, 1.4]}}, "backward": {"rev-vdW-DF2_zero_point_change_to_the_top_eV": -0.01, "rev-vdW-DF2_prefactor_over_the_top_at_300_°C_per_s": "2.8e+12", "log10_rate_constant_per_s": {"rev-vdW-DF2": [2.9, 4.6, 5.8], "r²SCAN+rVV10": [0.9, 3.0, 4.4], "optB88-vdW": [3.0, 4.7, 5.8], "RPBE": [2.9, 4.6, 5.8], "range": [2.1, 1.7, 1.4], "range_without_RPBE": [2.1, 1.7, 1.4]}}}, "in_rev-vdW-DF2": {"apart": {"cyclo[C(O)CHCHCHCHCH]*": "O to 2 Rh; C to 2 Rh (×2); C to 1 Rh (×4)", "cyclo[CCHCHCHCHCH]*": "C to 2 Rh; C to 1 Rh (×5)", "O*": "O to 4 Rh"}, "along_the_path": {"before": {"eV_against_the_top_on_the_structures_mesh": -1.54, "parting_O1–C2_Å": 1.35, "bonded": "O to 2 Rh; C to 2 Rh (×2); C to 1 Rh (×4)"}, "top": {"eV_against_the_top_on_the_structures_mesh": 0.0, "parting_O1–C2_Å": 2.17, "bonded": "O to 2 Rh; C to 2 Rh; C to 1 Rh (×5)"}, "after": {"eV_against_the_top_on_the_structures_mesh": -0.79, "parting_O1–C2_Å": 3.82, "bonded": "O to 2 Rh; C to 2 Rh; C to 1 Rh (×5)"}}, "at_the_top": {"bonds_to_the_slab_Å": {"O1–Rh(s)": [1.95, 1.97], "C2–Rh(s)": [2.03, 2.45], "C3–Rh(s)": [2.13], "C5–Rh(s)": [2.15], "C7–Rh(s)": [2.27], "C9–Rh(s)": [2.27], "C11–Rh(s)": [2.07]}, "own_bonds_Å": {"C2–C3": 1.44, "C3–C5": 1.47, "C5–C7": 1.46, "C7–C9": 1.43, "C2–C11": 1.44, "C9–C11": 1.47}, "bader_charge_e": -0.79, "bader_charges_e": {"O1": -0.7, "C2": -0.07, "C3": -0.07, "C5": -0.08, "C7": -0.07, "C9": -0.08, "C11": -0.06}, "work_function_eV": {"clean": 5.37, "with_it": 4.69}, "d_band_centre_of_the_bonded_atoms_when_clean_eV": -1.69, "largest_move_of_a_slab_atom_Å": 0.15, "wavenumbers_cm-1": "240i 81 129 199 292 347 359 382 425 449 505 529 541 603 725 743 797 823 833 853 888 932 935 1056 1115 1167 1258 1277 1319 1349 1394 3020 3028 3039 3056 3071", "structure_Å": "O1 0.00 0.00 1.49; C2 -0.20 -2.15 1.76; C3 -1.30 -3.01 2.08; H4 -2.21 -2.64 2.56; C5 -1.03 -4.46 2.14; H6 -1.75 -5.08 2.68; C7 0.37 -4.89 2.17; H8 0.56 -5.88 2.58; C9 1.44 -3.94 2.16; H10 2.40 -4.22 2.60; C11 1.18 -2.50 1.99; H12 1.86 -1.79 2.45; Rh(s) 1.39 0.38 0.14; Rh(s) -1.35 0.40 0.13; Rh(s) 1.44 -2.31 -0.05; Rh(s) -1.34 -2.28 0.08; Rh(s) -1.35 -4.99 0.08; Rh(s) 1.40 -4.99 0.15"}}, "run_times": ["a search for a fragment's poses with the learned potential PET-MAD (92 atoms): 961 s on 16 vCPUs (Intel Xeon).", "a search for a step's saddles with the learned potential PET-MAD (92 atoms): 2,016 s on 16 vCPUs (Intel Xeon).", "rev-vdW-DF2 search for a saddle and its ends in our DFT code, with the learned potential PET-MAD choosing the steps (92 atoms): 1,148 s on 16 vCPUs (Intel Xeon).", "rev-vdW-DF2 relaxation of a slab in our DFT code (80 atoms): 67 s on 16 vCPUs (Intel Xeon).", "rev-vdW-DF2 single point on a slab in our DFT code, with a search for lower electronic states, 3 runs (80 to 92 atoms): 26 to 671 s each on 16 vCPUs (AMD EPYC, Intel Xeon).", "r²SCAN+rVV10 single point on a slab in our DFT code, with a search for lower electronic states, 2 runs (80 to 92 atoms): 309 to 534 s each on 16 vCPUs (Intel Xeon).", "optB88-vdW single point on a slab in our DFT code, with a search for lower electronic states, 2 runs (80 to 92 atoms): 98 to 178 s each on 16 vCPUs (Intel Xeon).", "RPBE single point on a slab in our DFT code, with a search for lower electronic states, 2 runs (80 to 92 atoms): 41 to 61 s each on 16 vCPUs (Intel Xeon).", "searches for saddles and their ends with a learned potential, and not DFT (92 atoms): 22 s on one shared H100.", "rev-vdW-DF2 force constants of an adsorbate by finite differences in our DFT code, 2 runs (92 atoms): 727 to 991 s each on 16 vCPUs (AMD EPYC)."]}